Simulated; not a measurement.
{"formula": "Cs5SbSe4Br2", "space_group": "Amm2", "property": "Mössbauer parameters", "of": {"nucleus": "121Sb"}, "method": {"name": "r²SCAN+rVV10", "program": "dft", "known_error": "In our tests its isomer shifts missed 16 measured ones by 0.5 mm/s on average, and its quadrupole couplings missed 83 measured ones of various elements, three of them Sb's, by 10% in the median."}, "notes": ["The parameters are for atoms at rest. Velocities are for the γ ray of 37.13 keV. The coupling is eQVzz, for the ground level's tabulated quadrupole moment Q of −543 mb (Stone, IAEA, INDC(NDS)-0833, 2021).", "The isomer shift is against InSb, from the density at the nucleus by a straight line that is fitted to the measured shifts of 16 sites. In our tests that line put InSb itself at +0.47 mm/s, and not at zero. How well it ranks similar crystals hasn't been tested.", "Spin–orbit coupling is left out, which can move the gradients at and beside Sb. In our tests it moved some heavy elements' by next to nothing, and Bi's in Bi₂Se₃ by over half.", "The remaining notes are on the crystal's structure and ground state.", "The gap in r²SCAN+rVV10 is typically 20 to 30% too narrow, by our tests."], "structure": {"cell": {"a": 10.875, "b": 11.534, "c": 8.524}, "sites": [["Cs", "2a", 0, 0, 0], ["Cs", "8f", 0.2599, 0.1882, 0.4893], ["Sb", "2b", 0.5, 0, 0.9602], ["Se", "4c", 0.3122, 0, 0.1274], ["Se", "4e", 0.5, 0.1721, 0.786], ["Br", "4d", 0, 0.2411, 0.7407]], "relaxed_in": "r²SCAN+rVV10", "starting_structure": "a calculated one from the Alexandria database"}, "values": {"sites": {"Sb": {"isomer_shift_mm_per_s": 1.85, "quadrupole_coupling_mm_per_s": -1.0, "Vzz_1e21_V_per_m2": 2.29, "asymmetry": 0.32, "Vzz_axis": "along a"}}}, "ground_state": {"method": "r²SCAN+rVV10", "program": "dft", "energy_above_hull_meV_per_atom": 75, "magnetic_order": "none"}, "notes_on_the_results": {"notes": ["By Löwdin's projections, Sb's valence shell holds 1.40 s and 2.58 p electrons, of which the p orbital along the axis of Vzz holds 0.86 electrons, and the two across it 0.86 each on average. These counts move charge from anions to cations, so they compare only between sites with like neighbours, and to about 0.03 electron. In our tests an imbalance of under 0.2 electron followed the gradient poorly. In a few test crystals an s electron was worth about −19 mm/s of shift, and a p electron +1."]}, "run_times": {"this_property": ["r²SCAN+rVV10 single point with electric field gradients (12 atoms, 96 k-points): 72 s on 4 vCPUs (Intel Xeon).", "r²SCAN+rVV10 single point (12 atoms, 96 k-points): 1.9 min on 4 vCPUs (Intel Xeon).", "Together these used 12 vCPU-minutes."]}}